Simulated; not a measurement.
{"series": "Non-metal atoms through graphene with a trivacancy", "what_changes": "the atom", "about": "These values are gathered from the members' own records, and the series may have further members that aren't given here. A pair of members is compared in the methods that have both. The methods disagree on it if two put it in opposite orders, each by more than any stated margin, and it's otherwise too close to tell if one is within that margin. Signs are counted likewise. A percentage is null where the mean size is within the margin. Agreement between methods doesn't show that they're right.", "quantities": [{"quantity": "the barrier for one neutral atom to pass through, from where it lands on the upper face (0 where it falls into the opening; a low one can hide a deep trap, as it leaves out the energy to get away), in eV", "methods_and_checks": ["Plane-wave PAW DFT in VASP 6.6.1, on a neutral, free-standing sheet. r²SCAN+rVV10 (in TaS₂ and NbS₂, rev-vdW-DF2) relaxed the minima and paths, which the learned potential PET-MAD-S 1.6 proposed, and the other functionals are single points at its structures. Energies are static, with no zero-point terms. This kind missed its only measured barrier: r²SCAN+rVV10 gives 4.2 eV for H through flat graphene, four times the 1.0 eV that one lab infers for it (Sun et al., arXiv:1912.09220), perhaps of another process. H's binding to graphene is within 3% of a value inferred from its lifetime on graphite, and Si's bond in graphene's vacancy within 4% of its imaged length. Six of seven observed sites or moments are right. The exception is H on h-BN, which is seen on B in a thin film, and here rests unbonded. Nothing is checked for the chalcogenides, or for a barrier at a defect. The search can miss a lower path or minimum. Two random cases that were searched again, harder and from another seed, gave the same within 1 meV, which is too few to say how often. The cell's size is still untested for atoms. The other functionals are at the main one's lattice constant, so part of their spread is strain. In graphene and h-BN, RPBE gains about 0.8 eV for each Å by which the sheet's bonds lengthen in all, which can be most of a low barrier, and rev-vdW-DF2 a third of that. "], "members": [{"member": "H", "note": "From above the atom relaxes as far as it does from below, so no barrier was found on the way in. What holds it back is the depth of its minimum. In r²SCAN+rVV10 the opening holds the atom 4.1 eV more tightly than the perfect sheet's face does, so getting away costs more than passing.", "r²SCAN+rVV10": 0.0}, {"member": "C", "note": "From above the atom relaxes as far as it does from below, so no barrier was found on the way in. What holds it back is the depth of its minimum. Another drop stopped further out, at a height of 1.1 Å and 6.0 eV higher in r²SCAN+rVV10, and the hop in from there wasn't climbed. In r²SCAN+rVV10 the opening holds the atom 9.9 eV more tightly than the perfect sheet's face does, so getting away costs more than passing. The guest is one of the sheet's own elements, so it can fill an empty site, or change places with one of the sheet's atoms. Only its own passage was searched, and such an exchange may be far easier, so no rate is given.", "r²SCAN+rVV10": 0.0}, {"member": "N", "note": "From above the atom relaxes as far as it does from below, so no barrier was found on the way in. What holds it back is the depth of its minimum. Another drop stopped further out, at a height of 1.1 Å and 3.9 eV higher in r²SCAN+rVV10, and the hop in from there wasn't climbed. In r²SCAN+rVV10 the opening holds the atom 7.8 eV more tightly than the perfect sheet's face does, so getting away costs more than passing.", "r²SCAN+rVV10": 0.0}, {"member": "O", "note": "From above the atom relaxes as far as it does from below, so no barrier was found on the way in. What holds it back is the depth of its minimum. Another drop stopped further out, at a height of 1.0 Å and 1.7 eV higher in r²SCAN+rVV10, and the hop in from there wasn't climbed. In r²SCAN+rVV10 the opening holds the atom 5.7 eV more tightly than the perfect sheet's face does, so getting away costs more than passing. At the landing from above the final single point has a moment of 2.0 μB, and the search had 0.0, so the structure may not be that state's own.", "r²SCAN+rVV10": 0.0}, {"member": "F", "note": "In r²SCAN+rVV10 the top lies 4.9 eV under the free atom, so the barrier and any rate are only those of moving between two bound sites, and not of getting free. In r²SCAN+rVV10 the opening holds the atom 3.5 eV more tightly than the perfect sheet's face does, so getting away costs more than passing. At the top the sheet's bonds are 0.11 Å shorter in all than at the landing. By a fit across our cases, that alone raises RPBE+D3(0)'s value by about 0.1 eV, as the sheet isn't at its own lattice constant, so the spread here isn't that of the fully relaxed methods.", "r²SCAN+rVV10": 0.11, "HSE06+D3(BJ)": 0.1, "rev-vdW-DF2": 0.18, "RPBE+D3(0)": 0.29}, {"member": "Si", "note": "In r²SCAN+rVV10 no hump of the path rises 0.02 eV over its highest minimum, so that minimum is given as its top. In r²SCAN+rVV10 the top lies 8.1 eV under the free atom, so the barrier and any rate are only those of moving between two bound sites, and not of getting free. In r²SCAN+rVV10 the opening holds the atom 7.5 eV more tightly than the perfect sheet's face does, so getting away costs more than passing.", "r²SCAN+rVV10": 0.0, "HSE06+D3(BJ)": 0.0, "rev-vdW-DF2": 0.0, "RPBE+D3(0)": 0.0}, {"member": "S", "note": "In r²SCAN+rVV10 the top lies 5.6 eV under the free atom, so the barrier and any rate are only those of moving between two bound sites, and not of getting free. The top isn't a saddle, but the lowest point nearby at which the states of 0 and 2 μB cross in r²SCAN+rVV10, so this path changes its total spin there, and no rate is given. Only those two were calculated there. Each functional's energy is the mean of the two, with the weights at which r²SCAN+rVV10's forces cancel, and the top's moments, gaps and charge are those of the state of 2 μB. A second search, with the state of 0 μB begun from the triplet's orbitals so that those two spins could be opposed, lowered the crossing by 0.02 eV on the quicker settings. That state is the one used, and needn't be a pure singlet. In r²SCAN+rVV10 the opening holds the atom 5.4 eV more tightly than the perfect sheet's face does, so getting away costs more than passing. At the top the sheet's bonds are 0.16 Å shorter in all than at the landing. By a fit across our cases, that alone raises RPBE+D3(0)'s value by about 0.1 eV, as the sheet isn't at its own lattice constant, so the spread here isn't that of the fully relaxed methods.", "r²SCAN+rVV10": 0.4, "HSE06+D3(BJ)": 0.42, "rev-vdW-DF2": 0.63, "RPBE+D3(0)": 0.69}, {"member": "Cl", "note": "In r²SCAN+rVV10 the top lies 1.2 eV under the free atom, so the barrier and any rate are only those of moving between two bound sites, and not of getting free. In r²SCAN+rVV10 the opening holds the atom 2.3 eV more tightly than the perfect sheet's face does, so getting away costs more than passing.", "r²SCAN+rVV10": 1.91, "HSE06+D3(BJ)": 1.98, "rev-vdW-DF2": 2.23, "RPBE+D3(0)": 2.59}, {"member": "Se", "note": "In r²SCAN+rVV10 the top lies 4.3 eV under the free atom, so the barrier and any rate are only those of moving between two bound sites, and not of getting free. In r²SCAN+rVV10 the cell's moment is 0 μB at the upper landing and 2 at the top, so the barrier assumes that the spin changes freely on the way. In r²SCAN+rVV10 the opening holds the atom 5.0 eV more tightly than the perfect sheet's face does, so getting away costs more than passing.", "r²SCAN+rVV10": 0.92, "HSE06+D3(BJ)": 1.01, "rev-vdW-DF2": 1.26, "RPBE+D3(0)": 1.48}, {"member": "Br", "r²SCAN+rVV10": 1.72, "HSE06+D3(BJ)": 1.77, "rev-vdW-DF2": 2.01, "RPBE+D3(0)": 2.35}], "agreement": {"margin": 0.1, "all methods": {"on_each_member's_sign": {"agree": 4, "disagree": 0, "too_close_to_tell": 2}, "on_each_pair's_order": {"agree": 14, "disagree": 0, "too_close_to_tell": 1}}, "HSE06+D3(BJ) against r²SCAN+rVV10": {"on_each_member's_sign": {"agree": 4, "disagree": 0, "too_close_to_tell": 2}, "on_each_pair's_order": {"agree": 14, "disagree": 0, "too_close_to_tell": 1}, "mean_difference": 0.0367, "mean_absolute_difference_as_percent_of_the_mean_size": 4.7, "mean_absolute_difference_in_changes_between_members_as_percent_of_their_mean_size": 5.0}, "rev-vdW-DF2 against r²SCAN+rVV10": {"on_each_member's_sign": {"agree": 5, "disagree": 0, "too_close_to_tell": 1}, "on_each_pair's_order": {"agree": 15, "disagree": 0}, "mean_difference": 0.208, "mean_absolute_difference_as_percent_of_the_mean_size": 24.7, "mean_absolute_difference_in_changes_between_members_as_percent_of_their_mean_size": 16.8}, "RPBE+D3(0) against r²SCAN+rVV10": {"on_each_member's_sign": {"agree": 5, "disagree": 0, "too_close_to_tell": 1}, "on_each_pair's_order": {"agree": 15, "disagree": 0}, "mean_difference": 0.39, "mean_absolute_difference_as_percent_of_the_mean_size": 46.2, "mean_absolute_difference_in_changes_between_members_as_percent_of_their_mean_size": 33.7}}}, {"quantity": "the atom's binding energy in the deepest minimum that was found at the opening with the sheet's atoms in their places, from the free atom (positive where it binds), in eV", "methods_and_checks": ["Plane-wave PAW DFT in VASP 6.6.1, on a neutral, free-standing sheet. r²SCAN+rVV10 (in TaS₂ and NbS₂, rev-vdW-DF2) relaxed the minima and paths, which the learned potential PET-MAD-S 1.6 proposed, and the other functionals are single points at its structures. Energies are static, with no zero-point terms. This kind missed its only measured barrier: r²SCAN+rVV10 gives 4.2 eV for H through flat graphene, four times the 1.0 eV that one lab infers for it (Sun et al., arXiv:1912.09220), perhaps of another process. H's binding to graphene is within 3% of a value inferred from its lifetime on graphite, and Si's bond in graphene's vacancy within 4% of its imaged length. Six of seven observed sites or moments are right. The exception is H on h-BN, which is seen on B in a thin film, and here rests unbonded. Nothing is checked for the chalcogenides, or for a barrier at a defect. The search can miss a lower path or minimum. Two random cases that were searched again, harder and from another seed, gave the same within 1 meV, which is too few to say how often. The cell's size is still untested for atoms. The other functionals are at the main one's lattice constant, so part of their spread is strain. In graphene and h-BN, RPBE gains about 0.8 eV for each Å by which the sheet's bonds lengthen in all, which can be most of a low barrier, and rev-vdW-DF2 a third of that. "], "members": [{"member": "H", "r²SCAN+rVV10": 4.92, "HSE06+D3(BJ)": 4.99, "rev-vdW-DF2": 5.08, "RPBE+D3(0)": 4.89}, {"member": "C", "r²SCAN+rVV10": 10.92, "HSE06+D3(BJ)": 11.26, "rev-vdW-DF2": 11.08, "RPBE+D3(0)": 10.62}, {"member": "N", "r²SCAN+rVV10": 8.3, "HSE06+D3(BJ)": 8.58, "rev-vdW-DF2": 8.35, "RPBE+D3(0)": 7.82}, {"member": "O", "note": "At the landing from above the final single point has a moment of 2.0 μB, and the search had 0.0, so the structure may not be that state's own.", "r²SCAN+rVV10": 7.51, "HSE06+D3(BJ)": 7.56, "rev-vdW-DF2": 7.45, "RPBE+D3(0)": 6.79}, {"member": "F", "r²SCAN+rVV10": 4.97, "HSE06+D3(BJ)": 4.9, "rev-vdW-DF2": 5.29, "RPBE+D3(0)": 4.82}, {"member": "Si", "r²SCAN+rVV10": 8.07, "HSE06+D3(BJ)": 8.35, "rev-vdW-DF2": 7.69, "RPBE+D3(0)": 6.93}, {"member": "S", "r²SCAN+rVV10": 6.01, "HSE06+D3(BJ)": 6.21, "rev-vdW-DF2": 6.03, "RPBE+D3(0)": 5.44}, {"member": "Cl", "r²SCAN+rVV10": 3.15, "HSE06+D3(BJ)": 3.2, "rev-vdW-DF2": 3.42, "RPBE+D3(0)": 3.17}, {"member": "Se", "r²SCAN+rVV10": 5.18, "HSE06+D3(BJ)": 5.41, "rev-vdW-DF2": 5.19, "RPBE+D3(0)": 4.56}, {"member": "Br", "r²SCAN+rVV10": 2.53, "HSE06+D3(BJ)": 2.57, "rev-vdW-DF2": 2.79, "RPBE+D3(0)": 2.56}], "agreement": {"margin": 0.1, "all methods": {"on_each_member's_sign": {"agree": 10, "disagree": 0}, "on_each_pair's_order": {"agree": 42, "disagree": 2, "too_close_to_tell": 1}}, "HSE06+D3(BJ) against r²SCAN+rVV10": {"on_each_member's_sign": {"agree": 10, "disagree": 0}, "on_each_pair's_order": {"agree": 44, "disagree": 0, "too_close_to_tell": 1}, "mean_difference": 0.147, "mean_absolute_difference_as_percent_of_the_mean_size": 2.6, "mean_absolute_difference_in_changes_between_members_as_percent_of_their_mean_size": 5.3}, "rev-vdW-DF2 against r²SCAN+rVV10": {"on_each_member's_sign": {"agree": 10, "disagree": 0}, "on_each_pair's_order": {"agree": 43, "disagree": 0, "too_close_to_tell": 2}, "mean_difference": 0.081, "mean_absolute_difference_as_percent_of_the_mean_size": 2.7, "mean_absolute_difference_in_changes_between_members_as_percent_of_their_mean_size": 7.7}, "RPBE+D3(0) against r²SCAN+rVV10": {"on_each_member's_sign": {"agree": 10, "disagree": 0}, "on_each_pair's_order": {"agree": 42, "disagree": 2, "too_close_to_tell": 1}, "mean_difference": -0.396, "mean_absolute_difference_as_percent_of_the_mean_size": 6.6, "mean_absolute_difference_in_changes_between_members_as_percent_of_their_mean_size": 14.8}}}]}